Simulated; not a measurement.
{"material": "amorphous Si₀.₆Y₀.₄O₁.₈ on 3C-SiC", "family": "amorphous insulators on silicon, germanium and other cubic channels", "design": {"channel": "3C-SiC", "host": "Si", "guest": "Y", "share": 0.4, "nitrogen": 0}, "what": "band alignment of amorphous Si₀.₆Y₀.₄O₁.₈ and 3C-SiC(001), as the mean of 10 stacks", "method": "A stack is periodic, with two abrupt interfaces on 3C-SiC(001), and has no native oxide, interlayer, hydrogen or fixed charge. Both of the channel's faces end in Si. The insulator has just enough extra anions to take the electrons of the faces' cut bonds. The insulator was melted and quenched between the faces by the learned potential PET-MAD, with every mass set to 25 u, under restraints that keep the channel whole, its back bonds free of anions, the anions apart and the film unpolarised. Then r²SCAN relaxed it for up to about eight steps at one k-point, with the channel's inner planes held, and lined up the two sides by the potentials at their atoms. The insulator's edges are medians over 6 cells of the glass alone, which PET-MAD quenched and r²SCAN relaxed. They are from PBE0 with 1/ε∞ of exact exchange, in one snapshot of PET-MAD's zero-point and 300 K vibrations. The channel's edges are HSE06's at r²SCAN's lattice, with the valence edge raised as spin–orbit coupling raises r²SCAN's. The code is our DFT code, but for the channel's lattice and spin–orbit shift and the glass's ε∞, which are VASP's. The optical permittivity is from r²SCAN in VASP.", "check_against_measurements": {"summary": "This method failed its check, against internal photoemission from one group on 12 channels and photoemission from seven groups on silicon. Between channels, a change in the insulator's conduction edge over the channel's valence edge was 0.68 eV off (root mean square), where 0.5 was allowed and predicting no change gives 0.70. A change of insulator was 0.69 eV off for electrons, against 0.64, and 0.87 for holes, against 0.92. Without silica, both were about twice as far off as predicting no change. Against internal photoemission, the conduction edges of insulators other than silica lay 0.5 eV too low on silicon, on average, and 0.5 eV too high on germanium. Barriers for holes were 0.7 eV too high on average, and Al₂O₃'s and HfO₂'s on silicon 0.9 to 2.3 eV too high. Nine of the alloy channels weren't compared, SiGe among them. The channel's gap, which the barrier for electrons subtracts, is unchecked, as are the density, the permittivity and the bonds.", "properties": {}}, "caveats": ["The potential feels no long-range field, and it sets where the ions near the interface end up, and so the interface's dipole. Melting eight pairs again in r²SCAN moved their mean barriers by up to 0.7 eV, and the standard errors leave that out.", "A stack has a gap if r²SCAN gives it over 0.3 eV at its one k-point. The others are averaged in, and the mean is unsound if they are the majority.", "By our own rule, a cell is partly crystallised if its cations' strongest Bragg peak is over half a perfect crystal's. Glassy ones have 0.15 to 0.4 of it, and some lie between.", "The hybrid's gaps of these glasses can miss those of real films by about 2 eV either way. Silica's is 9.9 eV against a measured 8.9 (Afanas'ev and Stesmans, 2000)."], "against_photoemission": "This very pair wasn't compared. In the check's SiO₂ on 3C-SiC, the insulator's conduction edge over the channel's valence edge is within 0.1 eV of one group's measured value, and the barrier for holes is 1.09 eV above what follows from that group's gap of the insulator. This design may miss by another amount.", "percent_of_stacks_with_a_gap": 100.0, "channel_gap_ev": 2.221, "values": {"electron_barrier_ev": 3.147, "hole_barrier_ev": 2.241, "insulator_gap_ev": 7.608, "density_g_cm3": 3.371, "optical_permittivity": 2.728}, "standard_errors_of_sampling": {"electron_barrier_ev": 0.176, "hole_barrier_ev": 0.2, "insulator_gap_ev": 0.142, "density_g_cm3": 0.033, "optical_permittivity": 0.022}, "standard_deviation_between_stacks_ev": 0.535, "with_the_glass_edges_from": {"r2scan": {"electron_barrier_ev": 2.282, "hole_barrier_ev": 0.487}, "hse06": {"electron_barrier_ev": 2.561, "hole_barrier_ev": 1.291}, "dielectric_dependent_pbe0_at_rest": {"electron_barrier_ev": 3.276, "hole_barrier_ev": 2.436}}, "partly_crystallised_but_counted_with_the_rest": {"stacks": "0 of 10", "cells_of_the_glass": "0 of 6"}, "definitions": "The barrier for holes is the channel's valence edge less the insulator's, and that for electrons is the insulator's conduction edge less the channel's. By our own rule, the glass's valence edge passes over one filled level for every 20 anions, which in oxides usually puts it 0.2 to 0.7 eV under the highest, and with nitrogen can put it further. Its conduction edge passes over up to as many empty levels that are spread over fewer than ten atoms.", "run_times": ["r²SCAN and HSE06 on the channel's crystal in our DFT code (8 atoms): 9 s on 16 vCPUs (AMD EPYC).", "melt, quench and vibrations of the glass with PET-MAD, 6 runs (112 atoms): 1,840 to 2,457 s each on 4 vCPUs (AMD EPYC).", "r²SCAN relaxation of the glass in our DFT code, 6 runs (112 atoms): 93 to 392 s each on 16 vCPUs (AMD EPYC, Intel Xeon).", "levels of the glass in our DFT code, once with HSE06 and twice with dielectric-dependent PBE0, 6 runs (112 atoms): 180 to 493 s each on 16 vCPUs (AMD EPYC, Intel Xeon).", "melt and quench of the insulator on the channel with PET-MAD, 10 runs (234 atoms): 1,128 to 1,567 s each on 16 vCPUs (AMD EPYC).", "r²SCAN relaxation of the stack in our DFT code, 10 runs (234 atoms): 71 to 448 s each on 16 vCPUs (AMD EPYC, Intel Xeon)."]}